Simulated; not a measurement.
{"formula": "La2Bi2O7", "space_group": "Fd-3m", "property": "band gap", "method": {"name": "HSE06, without phonons or spin–orbit coupling, but for the values that name the coupling", "program": "dft", "known_error": "In our tests HSE06 closed several narrow gaps, of up to 0.3 eV, and an optical one of 0.75 eV. A zero can also be false where the real crystal has a lower symmetry."}, "notes": ["The calculation keeps the crystal's symmetry, so it could miss a gap that needs orbitals or charges to order, or atoms to pair."], "caution": "The crystal's structure or ground state is in some doubt; see the notes after the results.", "values": {"band_gap_eV": 0.0, "band_gap_with_spin_orbit_eV": 0.0}, "structure": {"origin_choice": 2, "cell": {"a": 11.169}, "sites": [["La", "16c", 0, 0, 0], ["Bi", "16d", 0.5, 0.5, 0.5], ["O", "8a", 0.125, 0.125, 0.125], ["O", "48f", 0.409, 0.125, 0.125]], "relaxed_in": "r²SCAN", "starting_structure": "a calculated one from the Materials Project"}, "ground_state": {"method": "r²SCAN", "program": "dft", "energy_above_hull_meV_per_atom": 59, "band_gap_eV": 0.0, "band_gap_with_spin_orbit_eV": 0.0, "magnetic_order": "none"}, "notes_on_the_results": {"notes": ["When HSE06 is made self-consistent with spin–orbit coupling, there is still no gap.", "The remaining notes are on the crystal's structure and ground state.", "Learned potentials relaxed some other structures of this formula and put them higher, and DFT didn't calculate them, so one may still be lower.", "By the formula's charges, its Bi has a partly filled s shell, so in the real crystal those ions may split into two valences and open a gap. In our tests BaBiO₃, SrBiO₃ and BiO₂ were metals with one Bi site, but had gaps in lower forms with two."]}, "run_times": {"this_property": ["HSE06 single point with band energies (22 atoms, 4×4×4 k-mesh, bands at 1 k-point): 1.9 min on 16 vCPUs (AMD EPYC).", "r²SCAN+SOC single point with band energies (22 atoms, 5×5×5 k-mesh, with a search for the band edges over many further k-points): 17 s on 16 vCPUs (AMD EPYC).", "HSE06+SOC single point with band energies (22 atoms, 4×4×4 k-mesh, bands at 2 k-points): 12 min on 32 vCPUs (AMD EPYC).", "Together these used 7.2 vCPU-hours."]}}